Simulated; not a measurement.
{"formula": "Cs2Li2UTe4", "space_group": "C2/m", "property": "orbital make-up of the electronic states", "method": {"name": "r²SCAN+rVV10, with Löwdin's projections of the states", "program": "our DFT code", "known_error": "In our tests on 61 crystals, our DFT code and VASP agreed within 0.05 eV on a centre and 1 point on a share nine times in ten, but another choice of orbitals often changes a share by 10 to 60% of itself, and typically moves a centre by 0.1 eV, or by 0.3 for an early metal's d and 0.7 for a metal's p."}, "notes": ["Our DFT code projects the states on free atoms' orbitals, made orthogonal by Löwdin's method, and our own script averages over energy, so counts and shares are approximate.", "The remaining notes are on the crystal's structure and ground state.", "A partly filled 5f shell has several states in r²SCAN, and a calculation can end in one that is up to 0.1 eV per atom above the lowest, with another gap and another ranking of the magnetic orders. In our tests, r²SCAN's volumes for metals with moments on uranium ran from 4% too small to 7% too large.", "With spin–orbit coupling a gap in r²SCAN+rVV10 is usually too narrow, so it needn't be nearer the real one than the gap without.", "r²SCAN+rVV10 can choose the wrong magnetic order, or give one to a crystal that really has none."], "caution": "The crystal's structure or ground state is in some doubt; see the notes after the results.", "values": {"filled_shells": null, "shares_of_the_band_edges_percent": null}, "structure": {"cell": {"a": 16.732, "b": 4.606, "c": 8.731, "beta": 108.88}, "sites": [["Cs", "4i", 0.1367, 0, 0.5639], ["Li", "4i", 0.3196, 0, 0.0138], ["U", "2a", 0, 0, 0], ["Te", "4i", 0.192, 0, 0.164], ["Te", "4i", 0.4845, 0, 0.227]], "relaxed_in": "r²SCAN+rVV10", "starting_structure": "a calculated one from the Alexandria database"}, "ground_state": {"method": "r²SCAN+rVV10", "program": "our DFT code", "energy_above_hull_meV_per_atom": 0, "magnetic_order": "antiferromagnetic", "kind_of_order_is_decided_in_this_method": false}, "notes_on_the_results": {"notes": ["A run for this analysis departs from the ground state's: the bands overlap by at least 0.28 eV where they had a gap of 0.38, though this report still divides filled states from empty ones at the valence-band top. So one of the two isn't converged, or they are in different states. For that reason its figures, which follow, don't count as the crystal's values. Filled states per atom, of the shells that this analysis covers, with their centre, and in brackets their mean energies around the 10% and the 90% mark: Cs 5p, 6.0 electrons at −9.47 eV (−9.76 to −9.33); U 6d, 2.4 electrons at −3.80 eV (−10.94 to −2.09); U 5f, 3.4 electrons at −1.21 eV (−2.23 to −0.18); Te 5s, 1.7 electrons at −10.99 eV (−11.37 to −9.94); Te 5p, 4.9 electrons at −2.44 eV (−3.53 to −1.56). Energies are from the valence-band top, and states are counted down to −12 eV, or −17 for Cs 5p, U 6d, Te 5s and Te 5p. A shell may have gaps between its marks, and a little weight in a distant band can pull either one far out. The d shell of U is wide enough to take in part of its neighbours' states, so its count can be too high. In reality the 5f states of U are much changed by spin–orbit coupling and by correlation, which are left out, so their figures are only a rough guide.", "A run for this analysis departs from the ground state's: the bands overlap by at least 0.28 eV where they had a gap of 0.38, though this report still divides filled states from empty ones at the valence-band top. So one of the two isn't converged, or they are in different states. For that reason its figures, which follow, don't count as the crystal's values. States within 0.3 eV of the valence-band top: 70% U 5f, 25% Te 5p, 2% U 6d, 1% Te 5s and 3% in other orbitals. The highest filled state itself is 50% U 5f and 48% Te 5p. States within 0.3 eV of the conduction-band bottom: 78% U 5f, 18% Te 5p, 1% Te 5s, 1% U 6d and 3% in other orbitals. The lowest empty state itself is 81% U 5f, 16% Te 5p and 3% in other orbitals. The analysis covers only U 6d, U 5f, Te 5s and Te 5p, so any other shell, such as the s of Cs, Li and U, counts among the other orbitals, however large its part. In reality the 5f states of U are much changed by spin–orbit coupling and by correlation, which are left out, so their figures are only a rough guide.", "The remaining notes are on the crystal's structure and ground state.", "The ground state's moments on uranium are the spins alone, without the orbital moments that spin–orbit coupling brings. The real moments on uranium, and their order, may be quite different, and in many such metals they vanish.", "The magnetic order is undecided, since the lowest states are too close to rank with confidence.", "In r²SCAN+rVV10, a gap as narrow as this crystal's is often half the real one, or less."]}, "run_times": {"this_property": ["Our DFT code, r²SCAN+rVV10 single point with density of states (18 atoms, 8×8×8 k-mesh, 13×13×13 k-mesh for the density of states, spin-polarised): 18 min on 16 vCPUs (Intel Xeon).", "Our DFT code, r²SCAN+rVV10 single point with density of states (18 atoms, 12×12×12 k-mesh, 13×13×13 k-mesh for the density of states, spin-polarised): 1.7 h on 32 vCPUs (Intel Xeon).", "Together these used 60 vCPU-hours."]}}